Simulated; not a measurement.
{"formula": "BaIrAuBi2", "space_group": "P2_1/m", "property": "electric field gradients and quadrupole couplings", "method": {"name": "r²SCAN+rVV10", "program": "dft", "known_error": "These runs use's own PAW data, which differ from the ground state's."}, "notes": ["Spin–orbit coupling is left out, which can move the gradients at and beside Ir, Au and Bi. In our tests it moved some heavy elements' by next to nothing, and Bi's in Bi₂Se₃ by over half."], "caution": "Some of these results are doubtful; see the notes after them.", "values": {"sites": {"Ba": {"Vzz_1e21_V_per_m2": 2.23, "asymmetry": 0.5, "isotope": "137Ba", "quadrupole_coupling_size_MHz": 12.7, "highest_NQR_line_MHz": 6.63}, "Ir": {"Vzz_1e21_V_per_m2": -6.27, "asymmetry": 0.26, "isotope": "191Ir", "quadrupole_coupling_size_MHz": 124, "highest_NQR_line_MHz": 62.5}, "Au": {"Vzz_1e21_V_per_m2": -5.04, "asymmetry": 0.26, "isotope": "197Au", "quadrupole_coupling_size_MHz": 66.7, "highest_NQR_line_MHz": 33.7}, "Bi1": {"Vzz_1e21_V_per_m2": -6.51, "asymmetry": 0.29, "Vzz_axis": "at 31° to its shortest bond (to Ir)", "isotope": "209Bi", "quadrupole_coupling_size_MHz": 66.5, "highest_NQR_line_MHz": 11.0}, "Bi2": {"Vzz_1e21_V_per_m2": -19.0, "asymmetry": 0.21, "Vzz_axis": "along c", "isotope": "209Bi", "quadrupole_coupling_size_MHz": 194, "highest_NQR_line_MHz": 32.2}}}, "structure": {"cell": {"a": 4.957, "b": 4.916, "c": 10.847, "beta": 91.35}, "sites": [["Ba", "2e", 0.2374, 0.25, 0.2462], ["Ir", "2e", 0.2551, 0.25, 0.6112], ["Au", "2e", 0.7947, 0.25, 0.9997], ["Bi", "2e", 0.2872, 0.25, 0.8578], ["Bi", "2e", 0.7495, 0.25, 0.5008]], "relaxed_in": "r²SCAN+rVV10", "starting_structure": "a calculated one from the Open Quantum Materials Database"}, "ground_state": {"method": "r²SCAN+rVV10", "program": "dft", "energy_above_hull_meV_per_atom": 109, "magnetic_order": "none"}, "notes_on_the_results": {"notes": ["The gradients are for atoms at rest. Vzz is the tensor's principal value of largest size. A coupling is the size of eQVzz/h, for the isotope's tabulated quadrupole moment Q (Stone, IAEA, INDC(NDS)-0833, 2021, and for Bi arXiv:2503.19488). A site's number counts its element's sites in the structure's order.", "By Löwdin's projections in the DFT code, Bi1's p orbital along the axis of Vzz holds 1.15 electrons, and the two across it 1.17 each on average; Bi2's p orbital along the axis of Vzz holds 1.17 electrons, and the two across it 1.02 each on average. These counts move charge from anions to cations, so they compare only between sites with like neighbours, and to about 0.03 electron. In our tests an imbalance of under 0.2 electron followed the gradient poorly.", "The gradient at Au is less sure than the known error says. Those of linear gold(I) were 11 to 38% too small, and those of square-planar gold(III) up to 1.9 mm/s off, most of all where the measured one is near zero.", "The gradient at Ir is less sure than the known error says.", "At Ba, Ir and Au, a coarser mesh of k-points may change the gradient by up to a quarter, or by 0.04 × 10²¹ V/m² where it is small."]}, "run_times": {"this_property": ["r²SCAN+rVV10 single point with electric field gradients (10 atoms, 1,560 k-points): 67 s on 16 vCPUs (Intel Xeon).", "r²SCAN+rVV10 single point with electric field gradients on a coarser k-mesh as a check (10 atoms, 726 k-points): 1.8 min on 4 vCPUs (Intel Xeon).", "r²SCAN+rVV10 single point (10 atoms, 360 k-points): 35 s on 16 vCPUs (Intel Xeon).", "Together these used 35 vCPU-minutes."]}}